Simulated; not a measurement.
{"material": "amorphous SiO₂/largely crystalline HfO₂ with an oxide layer of 75% Na and 25% Ti", "family": "dipole layers between amorphous silica and largely crystalline hafnia", "design": {"dopant": "Ti", "codopant": "Na", "share": 75}, "added_cations_1e14_per_cm2": {"Na": 5.44, "Ti": 1.81}, "method": "Learned potentials made this structure. NEP89 quenched the two films, and PET-MAD relaxed them, and then, with every mass set to 25 u, melted the middle of the stack at 5000 K, held it at 3200 K for 4.5 ps, cooled it to 1400 K in 9 ps and then to 100 K, and relaxed it. r²SCAN at 500 eV (PAW, Γ point, dipole correction) then relaxed it for up to 12 steps, towards 0.12 eV/Å. Atoms tagged 0 stayed where the potentials put them, and those tagged 2 moved as one body. The undoped stacks' and crystalline oxides' values were calculated beforehand in the DFT code, with the same PAW files. A threshold shift is the vacuum step of a blank, which is the same stack with a layer of HfO₂, less this stack's.", "check_against_measurements": "This method missed its check: for six elements, differences between mean shifts were 0.32 V off, where 0.25 was allowed and predicting no change gives 0.44. That supports a large change's direction, and not its size. The other quantities are unchecked. No measured shift was compared for Na. Measured with Ti alone, in other stacks: about +0.25 V for 1 nm of its oxide (Maeng et al., Applied Physics Letters 96, 082905, 2010).", "limits": "There is no silicon channel, gate metal or fixed charge, and the layer was put at the interface by hand. The potentials have no explicit long-range electrostatics. PET-MAD's energies favour large dipoles more than r²SCAN's do, so it probably exaggerates differences between layers. The slab's free faces can set its gap. The melt's height is fixed by an assumed volume for each oxide, which the added thickness mostly repeats.", "note": "This is one small glass. Its step scatters from glass to glass by 0.6 to 1.2 V, depending on the layer, so only the mean of many is a prediction. A state's shares are as the DFT code divides it among the atoms, and another division would give other shares.", "zero_of_the_shifts": "The blank only adds HfO₂ to HfO₂, which should shift nothing, yet its vacuum step lies 0.26 ± 0.05 V from that of the stack with no layer, for an unknown cause. So the zero of these shifts is unsure by about that much, and those from the blank were mostly more negative than the measured ones.", "threshold_shift_of_all_cells_V": {"mean": -1.309, "standard_error": 0.075, "cells": 128, "mean_from_the_stack_with_no_layer": -1.045}, "r2SCAN": {"vacuum_step_hafnia_less_silica_eV": 0.72, "slab_gap_eV": 2.55, "highest_filled_state_shares": {"O": 0.94, "Si": 0.0, "Hf": 0.05, "Na": 0.01, "Ti": 0.0}, "lowest_empty_state_shares": {"O": 0.2, "Si": 0.02, "Hf": 0.0, "Na": 0.0, "Ti": 0.78}, "threshold_shift_V": -1.718, "largest_force_left_eV_per_angstrom": 0.076, "dopants": {"Na": {"effective_coordination_number": 3.59, "oxygen_bond_angstrom": 2.335, "share_of_its_oxygens_on_Si": 0.59, "share_of_its_oxygens_on_Hf": 0.5}, "Ti": {"effective_coordination_number": 4.33, "oxygen_bond_angstrom": 1.87, "share_of_its_oxygens_on_Si": 0.78, "share_of_its_oxygens_on_Hf": 0.11}}, "Si_O_Si_bridges": 43, "oxygens_on_one_Si": 10, "O_O_bonds": 0}, "structure_from_the_learned_potentials": {"cell_angstrom": [10.5, 10.5, 29.0], "elements": "O O Si Si Si Si O Si O O O Si O O O O O O O O Si Si Si Si O O O O O O O Si O O O O O O Si O Si O O O Si Si Si Si O O Si Si Si O O O Si O O O O O O Si Si Si O O O O O O Hf O O O Hf O Hf O O Hf Hf O Hf O O O O Hf O Hf Hf O O O O O O O O O O O O O O O O Hf O O Hf Hf O Hf O O O O Hf Hf Hf O Hf Hf Hf Hf O O O O O O Hf O O O O Hf Hf O O Hf Na Na O Ti O Ti Na O Na Na Na O O O O", "tags": "010000111110011101010010010000100010011011011011111011111011000100110000112111222221222122211122112221212111111212222112121212211211222112112121111111111111111", "positions_angstrom": [[1.488, 1.186, 7.257], [3.721, 1.566, 10.173], [5.208, 3.607, 6.601], [2.001, 6.512, 8.822], [0.108, 1.765, 7.951], [2.524, 10.424, 7.031], [8.69, 2.844, 11.239], [5.955, 3.364, 14.382], [5.951, 4.277, 15.746], [10.386, 8.734, 13.862], [5.762, 6.666, 12.383], [10.142, 4.735, 8.251], [2.964, 9.984, 8.55], [9.499, 8.868, 11.073], [4.476, 9.608, 10.642], [7.358, 3.05, 13.613], [0.076, 7.246, 5.457], [5.042, 9.378, 13.318], [6.92, 10.474, 6.47], [3.266, 0.528, 12.498], [5.449, 0.636, 6.803], [6.545, 5.991, 6.743], [4.039, 1.781, 11.811], [3.738, 6.014, 6.466], [5.057, 3.62, 8.217], [4.691, 5.06, 10.549], [7.717, 6.801, 5.987], [5.443, 2.107, 6.124], [2.614, 6.814, 5.633], [1.752, 9.341, 6.099], [2.363, 7.043, 10.252], [5.653, 4.68, 9.281], [9.348, 0.839, 7.442], [1.266, 7.563, 7.826], [7.184, 7.912, 10.617], [9.539, 5.99, 7.431], [3.376, 6.123, 8.051], [2.703, 8.522, 12.361], [8.12, 4.186, 10.573], [9.103, 8.836, 6.572], [3.919, 9.565, 12.198], [0.074, 1.683, 9.583], [10.342, 3.314, 7.471], [9.641, 0.936, 12.225], [4.694, 5.446, 12.187], [9.23, 7.217, 6.387], [1.635, 3.187, 12.999], [7.28, 6.904, 11.865], [6.76, 3.714, 9.928], [9.216, 4.584, 9.512], [10.111, 1.984, 11.142], [4.172, 0.146, 9.429], [2.141, 7.107, 11.856], [5.091, 4.386, 13.332], [7.864, 5.397, 11.569], [0.555, 6.973, 12.105], [9.874, 8.105, 12.523], [7.96, 9.428, 8.667], [0.804, 2.967, 11.593], [5.624, 1.748, 12.028], [6.523, 4.466, 6.175], [3.907, 4.44, 6.038], [3.986, 0.092, 6.284], [8.068, 9.273, 10.318], [1.427, 7.761, 6.209], [8.323, 10.082, 7.24], [3.182, 5.995, 12.479], [3.146, 3.073, 12.289], [5.176, 6.732, 6.276], [1.083, 5.178, 8.862], [6.45, 5.825, 8.393], [5.37, 0.556, 8.423], [7.769, 1.521, 19.372], [2.236, 2.903, 19.63], [7.588, 4.276, 21.72], [7.486, 0.207, 17.93], [4.13, 7.069, 19.332], [3.996, 8.483, 17.825], [7.589, 8.056, 23.099], [0.593, 6.81, 21.518], [4.088, 4.281, 21.73], [5.839, 5.392, 22.003], [4.087, 8.059, 23.105], [9.415, 0.417, 19.915], [5.839, 0.148, 22.012], [0.589, 4.28, 21.729], [9.338, 1.51, 23.492], [9.267, 5.544, 19.88], [2.338, 1.515, 23.499], [4.088, 2.811, 23.123], [5.839, 1.512, 23.49], [0.565, 7.102, 19.33], [7.658, 6.936, 19.446], [2.478, 5.681, 19.834], [2.339, 9.208, 23.536], [2.338, 3.96, 23.543], [2.433, 4.525, 16.185], [3.937, 0.5, 17.892], [9.335, 3.956, 23.541], [0.591, 9.534, 21.72], [4.081, 1.562, 21.536], [0.576, 5.55, 18.054], [2.337, 6.765, 23.483], [5.774, 0.691, 19.815], [7.587, 1.558, 21.534], [9.267, 8.043, 19.286], [7.469, 0.115, 10.969], [2.329, 0.369, 19.92], [0.742, 3.071, 17.606], [5.913, 4.572, 17.793], [5.828, 9.76, 15.996], [4.077, 6.81, 21.519], [5.644, 9.848, 18.002], [0.59, 8.058, 23.104], [5.841, 9.204, 23.531], [2.339, 0.154, 22.017], [7.589, 9.53, 21.713], [6.069, 8.226, 19.209], [4.146, 5.79, 17.763], [4.087, 9.535, 21.72], [2.296, 9.558, 18.262], [0.588, 2.811, 23.124], [3.918, 1.732, 19.461], [9.34, 6.76, 23.471], [0.59, 1.668, 19.296], [9.338, 5.391, 22.003], [2.338, 5.398, 22.008], [2.452, 4.414, 18.234], [4.378, 3.322, 18.346], [5.842, 3.957, 23.542], [7.252, 3.184, 18.276], [0.858, 0.429, 17.78], [5.837, 6.763, 23.47], [0.59, 1.562, 21.537], [7.588, 2.809, 23.12], [0.913, 8.234, 17.625], [9.424, 2.843, 19.352], [9.337, 9.201, 23.529], [7.444, 0.324, 13.81], [9.33, 4.402, 18.07], [9.34, 0.148, 22.013], [7.675, 5.776, 17.769], [7.587, 6.804, 21.516], [0.86, 3.574, 15.629], [0.358, 7.365, 15.654], [0.163, 0.302, 14.094], [1.351, 2.13, 14.209], [7.544, 1.372, 12.381], [5.23, 1.926, 14.723], [5.75, 0.144, 14.504], [9.487, 9.682, 17.86], [1.115, 4.527, 13.713], [4.051, 5.727, 15.337], [8.776, 4.855, 13.916], [2.484, 3.5, 9.915], [2.329, 8.183, 19.758], [5.835, 5.632, 19.8], [8.421, 7.354, 12.922], [9.583, 4.381, 15.98]]}, "structure_after_r2SCAN": {"cell_angstrom": [10.5, 10.5, 29.0], "elements": "O O Si Si Si Si O Si O O O Si O O O O O O O O Si Si Si Si O O O O O O O Si O O O O O O Si O Si O O O Si Si Si Si O O Si Si Si O O O Si O O O O O O Si Si Si O O O O O O Hf O O O Hf O Hf O O Hf Hf O Hf O O O O Hf O Hf Hf O O O O O O O O O O O O O O O O Hf O O Hf Hf O Hf O O O O Hf Hf Hf O Hf Hf Hf Hf O O O O O O Hf O O O O Hf Hf O O Hf Na Na O Ti O Ti Na O Na Na Na O O O O", "tags": "010000111110011101010010010000100010011011011011111011111011000100110000112111222221222122211122112221212111111212222112121212211211222112112121111111111111111", "positions_angstrom": [[1.488, 1.186, 7.257], [3.736, 1.578, 10.125], [5.208, 3.607, 6.601], [2.001, 6.512, 8.822], [0.108, 1.765, 7.951], [2.524, 10.424, 7.031], [8.769, 2.88, 11.17], [6.118, 3.462, 14.298], [6.336, 4.467, 15.559], [10.442, 8.834, 13.838], [5.806, 6.713, 12.386], [10.142, 4.735, 8.251], [2.964, 9.984, 8.55], [9.529, 8.914, 11.052], [4.498, 9.628, 10.644], [7.476, 3.11, 13.45], [0.076, 7.246, 5.457], [5.055, 9.428, 13.335], [6.92, 10.474, 6.47], [3.311, 0.598, 12.468], [5.449, 0.636, 6.803], [6.545, 5.991, 6.743], [4.101, 1.82, 11.748], [3.738, 6.014, 6.466], [5.057, 3.62, 8.217], [4.709, 5.113, 10.527], [7.717, 6.801, 5.987], [5.443, 2.107, 6.124], [2.614, 6.814, 5.633], [1.752, 9.341, 6.099], [2.367, 7.059, 10.242], [5.653, 4.68, 9.281], [9.348, 0.839, 7.442], [1.266, 7.563, 7.826], [7.203, 7.963, 10.626], [9.539, 5.99, 7.431], [3.376, 6.123, 8.051], [2.714, 8.588, 12.333], [8.13, 4.218, 10.575], [9.103, 8.836, 6.572], [3.944, 9.618, 12.208], [0.093, 1.643, 9.56], [10.342, 3.314, 7.471], [9.707, 0.984, 12.218], [4.736, 5.494, 12.168], [9.23, 7.217, 6.387], [1.743, 3.259, 12.856], [7.322, 6.953, 11.872], [6.764, 3.726, 9.945], [9.187, 4.637, 9.484], [10.172, 2.001, 11.111], [4.172, 0.146, 9.429], [2.169, 7.155, 11.855], [5.173, 4.406, 13.26], [7.885, 5.444, 11.552], [0.581, 7.039, 12.095], [9.916, 8.18, 12.518], [7.96, 9.428, 8.667], [0.897, 2.969, 11.477], [5.675, 1.764, 11.974], [6.523, 4.466, 6.175], [3.907, 4.44, 6.038], [3.986, 0.092, 6.284], [8.093, 9.311, 10.313], [1.427, 7.761, 6.209], [8.323, 10.082, 7.24], [3.249, 6.079, 12.456], [3.245, 3.156, 12.137], [5.176, 6.732, 6.276], [1.083, 5.178, 8.862], [6.45, 5.825, 8.393], [5.37, 0.556, 8.423], [8.291, 1.724, 19.157], [2.744, 3.118, 19.384], [8.117, 4.495, 21.498], [7.99, 0.421, 17.689], [4.631, 7.279, 19.134], [4.521, 8.681, 17.639], [8.118, 8.276, 22.877], [1.123, 7.029, 21.296], [4.618, 4.501, 21.508], [6.368, 5.612, 21.781], [4.616, 8.279, 22.883], [9.932, 0.62, 19.676], [6.368, 0.368, 21.79], [1.118, 4.5, 21.507], [9.867, 1.73, 23.27], [9.776, 5.768, 19.665], [2.867, 1.735, 23.277], [4.617, 3.031, 22.901], [6.368, 1.732, 23.267], [1.091, 7.305, 19.109], [8.18, 7.168, 19.24], [2.985, 5.892, 19.599], [2.868, 9.427, 23.314], [2.868, 4.18, 23.32], [2.865, 4.77, 15.923], [4.46, 0.705, 17.679], [9.864, 4.175, 23.319], [1.12, 9.754, 21.497], [4.61, 1.782, 21.314], [1.072, 5.748, 17.838], [2.866, 6.985, 23.261], [6.299, 0.904, 19.596], [8.116, 1.777, 21.312], [9.787, 8.249, 19.028], [7.53, 0.195, 10.883], [2.845, 0.586, 19.692], [1.222, 3.259, 17.403], [6.412, 4.793, 17.632], [6.237, 9.83, 15.856], [4.606, 7.03, 21.297], [6.163, 10.057, 17.867], [1.12, 8.277, 22.882], [6.37, 9.423, 23.309], [2.868, 0.373, 21.795], [8.118, 9.75, 21.491], [6.578, 8.436, 19.047], [4.64, 5.999, 17.557], [4.616, 9.754, 21.497], [2.813, 9.757, 18.044], [1.118, 3.03, 22.902], [4.421, 1.944, 19.244], [9.869, 6.98, 23.249], [1.102, 1.862, 19.077], [9.868, 5.611, 21.781], [2.867, 5.617, 21.786], [2.961, 4.626, 17.999], [4.892, 3.528, 18.135], [6.371, 4.177, 23.32], [7.772, 3.408, 18.073], [1.374, 0.624, 17.55], [6.366, 6.983, 23.248], [1.119, 1.782, 21.315], [8.118, 3.028, 22.898], [1.462, 8.404, 17.393], [9.934, 3.047, 19.167], [9.866, 9.42, 23.307], [7.532, 0.366, 13.697], [9.791, 4.616, 17.918], [9.869, 0.367, 21.79], [8.162, 6.006, 17.562], [8.116, 7.024, 21.293], [1.26, 3.8, 15.478], [0.628, 7.315, 15.6], [0.253, 0.418, 14.149], [1.538, 2.243, 14.102], [7.616, 1.44, 12.312], [5.416, 2.041, 14.716], [5.87, 0.23, 14.446], [10.005, 9.884, 17.604], [1.247, 4.633, 13.488], [4.514, 6.125, 15.292], [8.892, 4.935, 13.947], [2.552, 3.514, 9.844], [2.838, 8.404, 19.553], [6.349, 5.831, 19.574], [8.47, 7.413, 12.91], [10.012, 4.646, 15.839]]}, "run_times": ["melt and quench of 2 cells with the learned potential PET-MAD, 64 runs (159 atoms): 2,550 to 6,234 s each on 4 vCPUs (AMD EPYC, Intel Xeon).", "r²SCAN relaxation, 128 runs (159 atoms): 99 to 938 s each on 16 vCPUs (AMD EPYC, Intel Xeon).", "HSE06 single point, 4 runs (159 atoms): 542 to 815 s each on 16 vCPUs (AMD EPYC, Intel Xeon)."]}